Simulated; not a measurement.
{"formula": "ThS", "space_group": "Fm-3m", "property": "relaxed structure and ground state", "method": {"name": "vdW-DF3-opt2", "program": "VASP 6.6.1", "in_general": "The crystal is relaxed with density functional theory in VASP, a plane-wave PAW code, using vdW-DF3-opt2, a nonlocal van der Waals functional, with spin. DFT starts from a learned potential's guess (PET-MAD or PET-OMat) where that lies near the starting structure, and from the starting structure too where the guess goes far. A few collinear magnetic orders are tried wherever a moment survives, and the relaxation keeps the starting symmetry unless such an order lowers it. All this is at 0 K, for perfectly ordered crystals, without zero-point energy, spin–orbit coupling or a Hubbard U. VASP gives the energies, forces and stresses, and our own optimiser moves the atoms and the cell, with the stress corrected for the finite cutoff."}, "notes": ["Thorium has no stable isotope, so this crystal is radioactive."], "values": {"volume_Å3_per_atom": 23.06, "density_g_per_cm3": 9.51, "formation_energy_eV_per_atom": -1.96, "band_gap_eV": 0.0, "magnetic_order": "none"}, "structure": {"cell": {"a": 5.693}, "sites": [["Th", "4a", 0, 0, 0], ["S", "4b", 0.5, 0.5, 0.5]], "relaxed_in": "vdW-DF3-opt2", "starting_structure": "a measured one from the Crystallography Open Database", "before_relaxation": {"space_group": "Fm-3m", "cell": {"a": 5.671}, "sites": [["Th", "4a", 0, 0, 0], ["S", "4b", 0.5, 0.5, 0.5]]}}, "measured": ["Measured at an unlisted temperature: a = 5.671 Å (Lovell et al., Journal of Nuclear Materials 39, 303, 1971; COD 1538652). The relaxed volume is 1.2% larger."], "notes_on_the_results": {"notes": ["Relaxed ThS: space group Fm-3m, 2 atoms in the primitive cell, 23.06 Å³ per atom, 9.51 g/cm³", "Neighbours: Th has 6 S at 2.85 Å [ThS₆ octahedron]. S has 6 Th at 2.85 Å.", "Formation energy: −1.960 eV per atom, from fcc Th (space group Fm-3m) and orthorhombic S₈ (space group Fddd).", "Magnetism: no moments. No lower state came from starting with parallel spins. The first, coarse run had moments, which died in the relaxation.", "Band gap (vdW-DF3-opt2): none, so it is a metal. The density of states at the Fermi level, averaged over about 0.1 eV, is 0.69 per eV per atom."]}, "run_times": {"this_calculation": ["VASP, vdW-DF3-opt2 single point, 3 runs (2 atoms, light settings): from 13 s (5×5×5 k-mesh, spin-polarised) to 28 s (1,024 k-points, spin-polarised) on 16 vCPUs (Intel Xeon), summing to 54 s.", "The learned potential PET-OMat, finite-difference Hessian to precondition DFT's relaxation, 3 runs (2 atoms): 8 to 12 s each on 4 vCPUs (Intel Xeon), summing to 30 s.", "VASP, vdW-DF3-opt2 relaxation, 3 runs (2 atoms): from 43 s (13×13×13 k-mesh, 3 steps) to 76 s (1,024 k-points, spin-polarised, 4 steps) on 16 vCPUs, summing to 3.1 min.", "VASP, vdW-DF3-opt2 single point with band energies (2 atoms, 1,024 k-points, bands at 96 k-points): 28 s on 16 vCPUs (Intel Xeon).", "Together these used 73 vCPU-minutes."]}}